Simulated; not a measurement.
{"formula": "Cs3Ba2US6", "space_group": "C2/m", "property": "magnetic ordering temperature, exchange couplings and magnons", "method": {"name": "r²SCAN+rVV10 fit to collinear orders' energies, with a classical Monte Carlo", "program": "The DFT code and UppASD 6.0.2", "known_error": "Our tests had too few crystals with such spins to give its error."}, "notes": ["These values belong to the calculated collinear order, which may well not be the real one, and another order would have others.", "The couplings are from the energies of collinear orders, with the relaxed crystal held. 10 runs were made, in cells of up to 24 atoms. The k-meshes have 12 to 18 points.", "The Curie–Weiss temperature is much rougher than an ordering temperature, and can have the wrong sign where couplings compete.", "With the same couplings, quantum spins S would have mean-field and Curie–Weiss temperatures (S + 1)/S times as large as these classical ones.", "The remaining notes are on the crystal's structure and ground state.", "A partly filled 5f shell has several states in r²SCAN, and a calculation can end in one that is up to 0.1 eV per atom above the lowest, with another gap and another ranking of the magnetic orders.", "The ground state's moments on uranium are the spins alone, without the orbital moments that spin–orbit coupling brings. The real moments on uranium, and their order, may be quite different, or they may vanish.", "r²SCAN puts the filled 5f levels of uranium too high and the empty ones too low, so the real gap may be much wider than r²SCAN's.", "With spin–orbit coupling a gap in r²SCAN+rVV10 is usually too narrow, so it needn't be nearer the real one than the gap without.", "r²SCAN+rVV10 can choose the wrong magnetic order, or give one to a crystal that really has none."], "caution": "Some of these results are doubtful; see the notes after them.", "structure": {"cell": {"a": 7.682, "b": 13.239, "c": 8.315, "beta": 107.78}, "sites": [["Cs", "2a", 0, 0, 0], ["Cs", "4g", 0, 0.3244, 0], ["Ba", "4h", 0, 0.1657, 0.5], ["U", "2d", 0, 0.5, 0.5], ["S", "4i", 0.281, 0, 0.6944], ["S", "8j", 0.2062, 0.3569, 0.6897]], "relaxed_in": "r²SCAN+rVV10", "starting_structure": "a calculated one from the Alexandria database"}, "values": {"curie_temperature_K": null}, "ground_state": {"method": "r²SCAN+rVV10", "program": "dft", "energy_above_hull_meV_per_atom": 0, "magnetic_order": "ferromagnetic", "kind_of_order_is_decided_in_this_method": false}, "notes_on_the_results": {"notes": ["The fit is too poor for any of the figures below to be given as a value. Such a misfit comes from couplings of more than two spins, from orbitals that are filled differently in different orders, or from longer couplings than could be fitted.", "They are fitted to E = −Σ J e·e over pairs of unit vectors, so a positive J favours parallel spins. There are 3 couplings, out to 8.3 Å, which take in those of longer bonds. Of the couplings, 2 are too small to tell from none, and taken as none. The fit misses the energies by 0.06 meV per spin, where those energies span 0.23 meV per spin. The spins are U 1.0 μB, by the orders' net moments. Spin–orbit coupling is left out, and the functional describes the f moments of U badly, so what follows may be far from the truth.", "The chief couplings in meV, each with the first atom's number of such neighbours: U–U −0.06 (2 at 8.32 Å).", "All of one atom's couplings add up to: U −0.13 meV.", "Cooled in UppASD, the model ends in a spiral or canted state, 0.13 meV per spin below this order. In that state the U–U pairs at 8.32 Å that are parallel in this order have a mean cosine of −1.00.", "In a classical Monte Carlo (UppASD) it is disordered even at a twenty-fifth of the 0.50 K of mean field, so no ordering temperature or magnons are given. Its couplings of over a twentieth of the strongest join the spins only into chains. The Curie–Weiss temperature is −0.50 K for these classical spins.", "The remaining notes are on the crystal's structure and ground state.", "The magnetic order is undecided, since the lowest states are too close to rank with confidence. The spins lie 7.7 Å or more apart and hardly couple, so they would be paramagnetic at all but the lowest temperatures.", "The gap depends on the order: in r²SCAN+rVV10 and on the same k-points, another state, with opposed spins and no net moment, has a gap that is 0.05 eV wider."]}, "run_times": {"this_property": ["r²SCAN+rVV10 single point, 10 runs (24 atoms, spin-polarised): from 8 s to 22 s (both of those: 12 k-points) on 16 vCPUs, summing to 2.4 min.", "UppASD, classical Heisenberg Monte Carlo temperature scan with the model's ground state (1 spin and 1 coupling per cell, supercells of some thousands of spins): 10 s on 16 vCPUs (Intel Xeon).", "Together these used 41 vCPU-minutes."]}}